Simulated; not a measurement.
{"formula": "RbCaAcCl6", "space_group": "P-31c", "property": "relaxed structure and formation energy", "method": {"name": "r²SCAN+rVV10", "program": "dft", "known_error": "On compounds with a large volume per atom in our tests, it missed measured formation enthalpies by 0.06 eV per atom and volumes by 1.7% on average."}, "notes": ["A learned potential took the relaxation's first steps, and DFT finished it. No distortion of lower symmetry was looked for, except any that an order of spins or orbitals brings, so the crystal may be unstable against one.", "The values with spin–orbit coupling rest on a further run, with no atom moved. All the others leave it out.", "The hull is built from a list of measured and predicted phases of these elements, in the same method. Most of those were relaxed by a learned potential and then loosely by DFT, which in a few left the potential's cell as it was.", "The formation energy is relative to bcc Rb, fcc Ca, fcc Ac and Cl₂ molecules.", "Our list of phases has no other structure of this formula, so none was compared.", "Actinium has no stable isotope, so this crystal is radioactive.", "The gap of a halide in r²SCAN+rVV10 is typically 25 to 35% too narrow, by our tests."], "values": {"formation_energy_eV_per_atom": -2.686, "energy_above_hull_meV_per_atom": 100, "cohesive_energy_eV_per_atom": 4.33, "band_gap_eV": 6.03, "gap_is_direct": true, "least_direct_gap_eV": 6.03, "density_g_per_cm3": 3.01, "volume_Å3_per_atom": 34.66, "magnetic_order": "none", "formation_energy_with_spin_orbit_eV_per_atom": -2.685, "band_gap_with_spin_orbit_eV": 6.02, "least_direct_gap_with_spin_orbit_eV": 6.02, "dimensions_of_bonding": 3, "is_polar": false, "nearest_neighbours_Å": {"Ca–Cl": 2.73, "Ac–Cl": 2.89, "Rb–Cl": 3.25}, "neighbours": {"Rb": "6 Cl at 3.25 Å [RbCl₆ octahedron, angles 86 to 94°]", "Ca": "6 Cl at 2.73 Å [CaCl₆ octahedron, angles 83 to 95°]", "Ac": "6 Cl at 2.89 Å [AcCl₆ octahedron, angles 78 to 95°]", "Cl": "1 Ca at 2.73 Å, 1 Ac at 2.89 Å and 1 Rb at 3.25 Å"}, "lowest_mixture_of_other_formulas": [{"formula": "RbCaCl3", "space_group": "Pnma", "share_of_atoms": 0.556, "formation_energy_eV_per_atom": -2.646, "structure_is_from": "Alexandria"}, {"formula": "AcCl3", "space_group": "P6_3/m", "share_of_atoms": 0.444, "formation_energy_eV_per_atom": -2.962, "structure_is_from": "the Materials Project"}], "energy_above_that_mixture_meV_per_atom": 100}, "structure": {"cell": {"a": 7.43, "c": 13.05}, "sites": [["Rb", "2b", 0, 0, 0], ["Ca", "2c", "1/3", "2/3", 0.25], ["Ac", "2d", "2/3", "1/3", 0.25], ["Cl", "12i", 0.0157, 0.3785, 0.1321]], "relaxed_in": "r²SCAN+rVV10", "before_relaxation": {"source": "a calculated one from the Alexandria database", "space_group": "P-31c", "cell": {"a": 7.493, "c": 13.927}, "sites": [["Rb", "2b", 0, 0, 0], ["Ca", "2c", "1/3", "2/3", 0.25], ["Ac", "2d", "2/3", "1/3", 0.25], ["Cl", "12i", 0.0132, 0.3757, 0.1392]]}}, "notes_on_the_results": {"notes": ["Through its 6 Cl, Ca shares edges with 3 Ac. Through its 6 Cl, Ac shares edges with 3 Ca. That count leaves out Rb.", "No moments survive from a start with parallel spins.", "The band gap is direct, at Γ."]}, "run_times": {"relaxation_and_ground_state": ["The learned potential PET-MAD, first guess at the structure, which DFT may not use (18 atoms): 17 s on 4 vCPUs (AMD EPYC).", "r²SCAN+rVV10 single point, 2 runs (18 atoms): 56 s (12 k-points) and 2.5 min (18 k-points, spin-polarised) on 4 vCPUs (Intel Xeon).", "r²SCAN+rVV10 single point (18 atoms, 75 k-points): 18 s on 16 vCPUs (Intel Xeon).", "r²SCAN+rVV10 relaxation (18 atoms, 18 k-points, 10 steps): 2.0 min on 16 vCPUs (Intel Xeon).", "r²SCAN+rVV10 single point with band energies (18 atoms, 18 k-points, bands at 24 k-points): 20 s on 16 vCPUs (Intel Xeon).", "r²SCAN+rVV10 single point with band energies (18 atoms, 18 k-points, bands at 4 k-points): 58 s on 4 vCPUs (Intel Xeon).", "r²SCAN+rVV10+SOC single point with band energies (18 atoms, 12 k-points, bands at 8 k-points): 99 s on 16 vCPUs (Intel Xeon).", "Together these used 87 vCPU-minutes."]}}